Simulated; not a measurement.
{"formula": "HoMnO3", "space_group": "P6_3cm", "property": "relaxed structure and ground state", "method": {"name": "rVV10", "program": "VASP 6.6.1", "in_general": "The crystal is relaxed with density functional theory in VASP, a plane-wave PAW code, using rVV10, a nonlocal van der Waals functional, with spin. DFT starts from a learned potential's guess (PET-MAD or PET-OMat) where that lies near the starting structure, and from the starting structure too where the guess goes far. A few collinear magnetic orders are tried wherever a moment survives, and the relaxation keeps the starting symmetry unless such an order lowers it. All this is at 0 K, for perfectly ordered crystals, without zero-point energy, spin–orbit coupling or a Hubbard U. VASP gives the energies, forces and stresses, and our own optimiser moves the atoms and the cell, with the stress corrected for the finite cutoff.", "caveats": ["Holding 4f in the core can leave false steps in formation energy against La and Lu, which keep it in the valence. We haven't measured them in rVV10. A frozen 4f shell overstates the lanthanides' contraction. In our r²SCAN tests against measured cells, insulators' volumes were typically 2% too large with Pr or Nd and 1 to 2% too small with Dy to Tm, against 0.5% too large with Y, La or Lu.", "This functional's exchange is a GGA's, which makes a magnetic insulator's gap far too narrow, or closes it. In our test rev-vdW-DF2 gave NiCl₂ 1.0 eV, where HSE06 gave 4.2.", "Our PAW files hold the 4f electrons of Ho in the core, as those of a trivalent ion, so its 4f moments and levels are left out unless a method treats that shell by name."]}, "notes": ["Ho is calculated as trivalent, with its 4f electrons held in the core, so their moment and levels are left out.", "Holding 4f in the core can leave false steps in formation energy against La and Lu, which keep it in the valence. We haven't measured them in rVV10. A frozen 4f shell overstates the lanthanides' contraction. In our r²SCAN tests against measured cells, insulators' volumes were typically 2% too large with Pr or Nd and 1 to 2% too small with Dy to Tm, against 0.5% too large with Y, La or Lu.", "This functional's exchange is a GGA's, which makes a magnetic insulator's gap far too narrow, or closes it. In our test rev-vdW-DF2 gave NiCl₂ 1.0 eV, where HSE06 gave 4.2."], "values": {"volume_Å3_per_atom": 12.58, "density_g_per_cm3": 7.07, "formation_energy_eV_per_atom": -2.879, "band_gap_eV": 0.59, "least_direct_gap_eV": 0.61, "magnetic_order_without_4f_moments": "antiferromagnetic", "net_spin_moment_without_4f_moments_μB_per_formula_unit": 0.0, "largest_atomic_spin_moment_without_4f_moments_μB": 3.03}, "structure": {"cell": {"a": 6.138, "c": 11.566}, "sites": [["Ho", "2a", 0, 0, 0], ["Ho", "4b", "1/3", "2/3", 0.0461], ["Mn", "6c", 0.3339, 0, 0.2767], ["O", "2a", 0, 0, 0.2995], ["O", "4b", "1/3", "2/3", 0.2574], ["O", "6c", 0.3046, 0, 0.1137], ["O", "6c", 0.3615, 0, 0.4393]], "relaxed_in": "rVV10", "starting_structure": "a measured one from the Crystallography Open Database", "before_relaxation": {"space_group": "P6_3cm", "cell": {"a": 6.141, "c": 11.412}, "sites": [["Ho", "2a", 0, 0, 0], ["Ho", "4b", "1/3", "2/3", 0.0425], ["Mn", "6c", 0.3224, 0, 0.2731], ["O", "2a", 0, 0, 0.2968], ["O", "4b", "1/3", "2/3", 0.2561], ["O", "6c", 0.3054, 0, 0.1131], ["O", "6c", 0.3567, 0, 0.4405]]}}, "measured": ["Measured at an unlisted temperature: a = 6.141 Å and c = 11.412 Å (Muñoz et al., Chemistry of Materials 13, 1497, 2001; COD 4002323). The relaxed volume is 1.2% larger. In the measured cell, the relaxed fractional coordinates put every atom within 0.08 Å of its measured place."], "notes_on_the_results": {"notes": ["Relaxed HoMnO₃: space group P6_3cm, 30 atoms in the primitive cell, 12.58 Å³ per atom, 7.07 g/cm³", "Neighbours: Ho1 and Ho2 have 7 O at 2.28 to 2.44 Å. Mn has 5 O (2 at 1.89, 2 at 2.06 and 1 at 2.07 Å) [MnO₅ trigonal bipyramid]. O1 and O2 have 3 Mn at 2.06 to 2.07 Å and 1 Ho at 2.32 to 2.44 Å. O3 and O4 have 1 Mn at 1.89 Å and 3 Ho at 2.28 to 2.33 Å. The shortest Ho–Mn distance is 3.30 Å, Mn–Mn 3.54 Å and Ho–Ho 3.54 Å.", "Formation energy: −2.879 eV per atom, from hcp Ho (space group P6_3/mmc), antiferromagnetic γ-Mn (space group I4/mmm, not its usual form) and O₂ molecules.", "Magnetism: undecided, since the lowest states are too close to rank with confidence. One has a net moment of 1.3 μB per formula unit, and the results here are for another, which is antiferromagnetic, with no net moment. Spins are opposed in 2/3 of the Mn–Mn pairs at 3.54 Å. The moments within atomic spheres, whose radii are about 0.4 of each atom's shortest bond and so grow with it, are Mn ±3.03 and ±2.91; O3 ±0.03; O4 ±0.04 μB. Ho's 4f moment is left out, since its 4f electrons are held in the core.", "This is the lowest state found from 11 collinear starts. On the structure relaxed from parallel spins, rougher runs with fewer k-points give the states these energies in meV per Mn, by the share of Mn–Mn pairs that are opposed: this order (2/3 at 3.57 Å and 5/9 at 6.12 Å), −78; 2/3 at 3.57 Å and 4/9 at 6.12 Å, −78; 2/3 at 3.57 Å and 2/3 at 6.12 Å, −72; 4/9 at 3.57 Å and 7/9 at 6.12 Å, −49; parallel, 0. With each relaxed and with the full k-points, this state lies 84 meV per Mn below parallel spins. The list leaves out further states, from −41 up. In the list, the state at 0 is a metal.", "Band gap (rVV10): 0.59 eV, indirect, from L to Γ. The least direct gap is 0.61 eV, at Γ."]}, "run_times": {"this_calculation": ["The learned potential PET-OMat, first guess at the structure, which DFT may not use (30 atoms): 8 s on 4 vCPUs (AMD EPYC).", "VASP, rVV10 single point, 19 runs (spin-polarised): from 2.9 min (30 atoms, 75 k-points, light settings) to 42 min (60 atoms, 54 k-points) on 32 vCPUs, summing to 3.9 h.", "The learned potential PET-OMat, finite-difference Hessian to precondition DFT's relaxation, 4 runs: from 12 s (30 atoms) to 17 s (60 atoms) on 4 vCPUs (AMD EPYC), summing to 59 s.", "VASP, rVV10 relaxation, 4 runs (spin-polarised): from 8.8 min (30 atoms, 75 k-points, 4 steps) to 55 min (60 atoms, 16 k-points, 5 steps) on 32 vCPUs, summing to 99 min.", "VASP, rVV10 single point with band energies (30 atoms, 108 k-points, bands at 278 k-points, spin-polarised): 96 min on 32 vCPUs (AMD EPYC).", "Together these used 228 vCPU-hours."]}}